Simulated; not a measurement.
{"formula": "NbCoGe", "space_group": "Pnma", "property": "Raman spectrum", "method": {"name": "harmonic modes at Γ, from force constants by displacements in r²SCAN", "program": "The DFT code, with our own scripts for the modes and their symmetries", "known_error": "In our tests on 8 metals, half of 23 measured Raman lines were met within 2.1%, but three were 13 to 15% off."}, "notes": ["Only a few kinds of bond are examined in naming a mode's motion, so it may also stretch others.", "The lines' areas aren't calculated.", "The magnetic order has less symmetry than the atoms, and the modes are averaged over its domains, so any splitting that it causes is left out.", "Scattering by magnons is left out.", "The k-points can move a metal's low modes far: in our tests a denser mesh raised one by half in one metal, and made a large imaginary one real in another.", "The remaining notes are on the crystal's structure and ground state.", "A real form can lie above another if it is made at high pressure or temperature. DFT can also misrank two forms, as r²SCAN puts rutile above anatase, and hcp Co above bcc.", "r²SCAN puts the magnetic metals Cr, Fe and Co too low in energy beside many of their compounds, so one that has been made can seem unstable, most of all where that element is among its competing phases."], "caution": "Some of these results are doubtful; see the notes after them.", "values": {"lines_allowed_by_symmetry": 18, "strongest_line_cm-1": null, "strongest_line_percent_of_area": null, "strongest_line_efficiency_1e-9_per_cm_per_sr": null, "total_efficiency_1e-9_per_cm_per_sr": null, "lines": [{"frequency_cm-1": 103, "symmetry": "B1g", "kinetic_energy_and_motion": "Nb 49%, Ge 37%"}, {"frequency_cm-1": 110, "symmetry": "Ag", "kinetic_energy_and_motion": "Nb 48%, Ge 43%"}, {"frequency_cm-1": 139, "symmetry": "Ag", "kinetic_energy_and_motion": "Ge 40%, Nb 35%, Co 25%"}, {"frequency_cm-1": 149, "symmetry": "B2g", "kinetic_energy_and_motion": "Nb 55%, Ge 43%"}, {"frequency_cm-1": 170, "symmetry": "B3g", "kinetic_energy_and_motion": "Co 52%, Ge 35%"}, {"frequency_cm-1": 179, "symmetry": "B3g", "kinetic_energy_and_motion": "Nb 86%"}, {"frequency_cm-1": 202, "symmetry": "B1g", "kinetic_energy_and_motion": "Co 56%, Nb 38%"}, {"frequency_cm-1": 205, "symmetry": "Ag", "kinetic_energy_and_motion": "Nb 62%, Co 27%"}, {"frequency_cm-1": 206, "symmetry": "B2g", "kinetic_energy_and_motion": "Nb 85%"}, {"frequency_cm-1": 209, "symmetry": "B2g", "kinetic_energy_and_motion": "Ge 41%, Co 40%, Nb 19%"}, {"frequency_cm-1": 222, "symmetry": "B2g", "kinetic_energy_and_motion": "Co 84%; stretches Co–Ge"}, {"frequency_cm-1": 229, "symmetry": "Ag", "kinetic_energy_and_motion": "Co 76%, Nb 23%"}, {"frequency_cm-1": 272, "symmetry": "B2g", "kinetic_energy_and_motion": "Ge 53%, Co 26%, Nb 20%; stretches Co–Ge"}, {"frequency_cm-1": 280, "symmetry": "B2g", "kinetic_energy_and_motion": "Ge 47%, Co 37%, Nb 16%; stretches Co–Ge"}, {"frequency_cm-1": 281, "symmetry": "Ag", "kinetic_energy_and_motion": "Ge 48%, Co 44%; stretches Co–Ge"}, {"frequency_cm-1": 292, "symmetry": "Ag", "kinetic_energy_and_motion": "Ge 58%, Nb 24%, Co 18%; stretches Co–Ge"}, {"frequency_cm-1": 303, "symmetry": "B3g", "kinetic_energy_and_motion": "Ge 55%, Co 44%; stretches Co–Ge"}, {"frequency_cm-1": 318, "symmetry": "B1g", "kinetic_energy_and_motion": "Ge 57%, Co 30%; stretches Co–Ge"}], "optical_modes_by_where_symmetry_allows_them": {"Raman": "6Ag + 3B1g + 6B2g + 3B3g", "infrared": "5B1u + 2B2u + 5B3u", "neither Raman nor infrared": "3Au"}}, "structure": {"cell": {"a": 6.321, "b": 3.736, "c": 7.104}, "sites": [["Nb", "4c", 0.0196, 0.25, 0.185], ["Co", "4c", 0.1389, 0.25, 0.5632], ["Ge", "4c", 0.2694, 0.25, 0.883]], "relaxed_in": "r²SCAN", "starting_structure": "a calculated one from the Materials Project"}, "ground_state": {"method": "r²SCAN", "program": "dft", "energy_above_hull_meV_per_atom": 93, "magnetic_order": "antiferromagnetic", "kind_of_order_is_decided_in_this_method": false}, "notes_on_the_results": {"notes": ["In r²SCAN the crystal has no gap, so any laser would be in resonance.", "A separate calculation of its harmonic spectrum, by frozen waves, found no imaginary mode at its own wavevectors.", "The remaining notes are on the crystal's structure and ground state.", "The crystal lies 93 meV per atom above another structure of this formula, one built by analogy with a form of NbCoSn, in space group F-43m.", "The magnetic order is undecided, since the lowest states are too close to rank with confidence. DFT often gives a metal weak moments that the real one lacks, so this one's may not be real."]}, "run_times": {"this_property": ["r²SCAN finite-difference Γ-point phonons with their ground state (24 atoms, 294 k-points, spin-polarised): 8.3 h on 16 vCPUs (Intel Xeon)."]}}